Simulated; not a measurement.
{"formula": "CsK2LaV2O8", "space_group": "P2_1/m", "property": "effective masses", "method": {"name": "r²SCAN without spin–orbit coupling or phonons, as the bare bands' conductivity masses, averaged over each edge's carriers at 300 K", "program": "The DFT code and BoltzTraP2 26.3.1"}, "notes": ["A carrier's mass is the harmonic mean over directions.", "The distance to the next band is the least at one k-point, among the states within 0.1 eV of the edge.", "A density-of-states mass gives the effective density of states at 300 K, and can lie under the conductivity mass where a band isn't parabolic.", "Values are capped at 50 mₑ. A heavier mass is only rough, and the interpolation's noise can make it far too light.", "Coordinates of k are in the reciprocal axes of the conventional cell.", "The remaining notes are on the crystal's structure and ground state.", "In a chromate or an alkali metal's vanadate, the gap in r²SCAN can be too wide, as four were by 15 to 23% in our tests."], "caution": "Some of these results are doubtful; see the notes after them.", "values": {"electron_mass_mₑ": 18, "electron_masses_by_direction_mₑ": {"along b": 12, "normal to the ab plane": 14, "along a": "over 50"}, "electron_density_of_states_mass_mₑ": 16, "effective_density_of_conduction_states_at_300_K_per_cm3": 1.5e+21, "conduction_bottom_at": "near k = (0.04, 0.1, −0.5)", "distance_to_the_next_conduction_band_eV": 0.0, "hole_mass_mₑ": 11, "hole_masses_by_direction_mₑ": {"along b": 7.8, "at 4° from a": 10, "at 4° from the normal to the ab plane": 27}, "hole_density_of_states_mass_mₑ": 12, "effective_density_of_valence_states_at_300_K_per_cm3": 1.1e+21, "valence_top_at": "Γ", "distance_to_the_next_valence_band_eV": 0.0}, "structure": {"cell": {"a": 7.834, "b": 6.02, "c": 10.074, "beta": 91.5}, "sites": [["Cs", "2e", 0.1199, 0.25, 0.4058], ["K", "2e", 0.6932, 0.25, 0.0833], ["K", "2e", 0.994, 0.25, 0.8114], ["La", "2e", 0.4949, 0.25, 0.7119], ["V", "2e", 0.2598, 0.25, 0.0805], ["V", "2e", 0.685, 0.25, 0.4246], ["O", "2e", 0.0453, 0.25, 0.0858], ["O", "2e", 0.3214, 0.25, 0.9184], ["O", "2e", 0.4748, 0.25, 0.4551], ["O", "2e", 0.7779, 0.25, 0.5808], ["O", "4f", 0.2614, 0.5173, 0.6643], ["O", "4f", 0.3386, 0.014, 0.1582]], "relaxed_in": "r²SCAN", "starting_structure": "a calculated one from the Materials Project"}, "ground_state": {"method": "r²SCAN", "program": "dft", "energy_above_hull_meV_per_atom": 0, "magnetic_order": "none"}, "notes_on_the_results": {"notes": ["Electrons, whose edge lies at a point near k = (0.04, 0.1, −0.5): 11.8 mₑ along b, 14.5 normal to the ab plane and 71 along a, with a harmonic mean of 17.9. Their density-of-states mass, with all bands and valleys, is 15.5 mₑ. At the edge's own wavevector, the next band lies 0.09 eV higher. Among the states within 0.1 eV of the edge, that vertical distance falls to zero."], "on_the_method": {"known_error": "We have no test on bands as narrow as its electrons' and holes', whose masses depend strongly on the functional, and whose real carriers often hop as small polarons."}}, "run_times": {"this_property": ["r²SCAN single point with band energies, 5 runs (28 atoms, 24 k-points): from 11 s (bands at 89 k-points) to 95 s (bands at 320 k-points) on 16 vCPUs, summing to 3.7 min.", "r²SCAN single point with band energies (28 atoms, 24 k-points, bands at 1 k-point): 27 s on 4 vCPUs (Intel Xeon).", "BoltzTraP2, band interpolation and Boltzmann transport (28 atoms, 16 bands, 360 irreducible k-points): 6 s on 4 vCPUs (Intel Xeon).", "Together these used 61 vCPU-minutes."]}}